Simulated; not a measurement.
{"formula": "CuAu", "space_group": "P4/mmm", "property": "Bader charges", "method": {"name": "r²SCAN, with Bader's analysis of the density", "program": "our DFT code", "known_error": "In our tests on over 100 crystals, our DFT code's and VASP's mean charges of an element differed by 0.01 e in the median, and by about 0.3 e at most, in perchlorates, where our DFT code's match a calculation with all the electrons."}, "notes": ["A Bader charge is not an oxidation state: in a salt it's usually smaller, and in an alloy it also counts how the atoms share the space.", "Our own script averages the atoms' charges, and gives any maximum of the density on a bond between two like atoms of a non-metal or metalloid to those atoms.", "Electrons between the atoms, as in an electride, count as an atom's unless the density has a maximum there.", "The values leave out spin–orbit coupling."], "values": {"mean_charges_e": {"Cu": 0.36, "Au": -0.36}, "mean_basin_volumes_Å3": {"Cu": 11.0, "Au": 18.1}}, "structure": {"cell": {"a": 2.864, "c": 3.543}, "sites": [["Cu", "1a", 0, 0, 0], ["Au", "1d", 0.5, 0.5, 0.5]], "relaxed_in": "r²SCAN", "starting_structure": "a measured one from the Crystallography Open Database"}, "ground_state": {"method": "r²SCAN", "program": "our DFT code", "energy_above_hull_meV_per_atom": 0, "magnetic_order": "none"}, "run_times": {"this_property": ["Our DFT code, r²SCAN single point with Bader charges (2 atoms, 7,220 k-points): 13 s on 4 vCPUs (Intel Xeon)."]}}